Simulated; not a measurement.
{"formula": "DyMoB4", "space_group": "Pbam", "property": "Seebeck coefficient against doping and temperature", "of": {"carriers": "electrons"}, "method": {"name": "Boltzmann equation at a constant relaxation time, on r²SCAN's bands with spin–orbit coupling", "program": "VASP 6.6.1 and BoltzTraP2 26.3.1", "known_error": "In our tests on 18 doped crystals with gaps under 1 eV in r²SCAN, it missed 76 measured coefficients by 24 μV/K in the median, and nine in ten by under 100."}, "notes": ["The bands are VASP's, with its own PAW files, since our DFT code can't give spin–orbit coupling with the PAW files that we made to hold 4f in the core. So their gap without the coupling can differ from the ground state's.", "BoltzTraP2 interpolated the bands from 444 k-points that symmetry leaves distinct, and misses further points near the edges by about 2 meV.", "Each mass is that of one parabolic band with as many electrons and the same conductivity or Seebeck coefficient. Those are of the electrons alone, and count the undoped crystal's own among them.", "The values without an axis are for grains of all orientations side by side.", "While one sign of carrier conducts, the coefficient depends on how the relaxation time changes with energy, and not on its length. The second set of values has scattering in proportion to the density of states, which in doped crystals missed measurements by more, nearly always falling short, and sometimes had the wrong sign.", "The highest power factor is sought among the dopings of 10¹⁷ to 10²¹ per cm³ that give the coefficient the carriers' own sign, and leave the Fermi level within 0.5 eV of the gap.", "Doping only moves the Fermi level in the static crystal's bands, which is crude at 10²¹ per cm³. Phonon drag and polarons are left out, and whether the crystal can be so doped or so heated isn't calculated.", "The remaining notes are on the crystal's structure and ground state.", "Dy is calculated as trivalent, with its 4f electrons held in the core, so their moment and levels are left out. Its PAW file is pslibrary's, regenerated with an added f projector that was set by agreement with VASP.", "In an intermetallic compound, boride, carbide or silicide of a transition metal, the gap in r²SCAN can be too wide as well as too narrow."], "caution": "Some of these results are doubtful; see the notes after them.", "structure": {"cell": {"a": 6.015, "b": 11.622, "c": 3.62}, "sites": [["Dy", "4g", 0.1272, 0.1495, 0], ["Mo", "4g", 0.1287, 0.4169, 0], ["B", "4h", 0.0241, 0.6934, 0.5], ["B", "4h", 0.1139, 0.5474, 0.5], ["B", "4h", 0.1337, 0.9681, 0.5], ["B", "4h", 0.2139, 0.814, 0.5]], "relaxed_in": "r²SCAN", "starting_structure": "a calculated one from the Materials Project"}, "values": {"net_doping_per_cm3": [1e+18, 1e+19, 1e+20, 1e+21], "seebeck_coefficient_microvolt_per_K": {"300 K": [-541, -385, -205, -77], "600 K": [-9, -161, -290, -128], "900 K": [-15, -38, -196, -162]}, "seebeck_coefficient_with_scattering_by_density_of_states_microvolt_per_K": {"300 K": [-442, -294, -121, -41], "600 K": [109, -18, -203, -76], "900 K": [95, 80, -64, -104]}, "seebeck_coefficient_by_axis_microvolt_per_K": {"a": {"300 K": [-549, -378, -197, -75], "600 K": [-156, -270, -290, -127], "900 K": [-140, -158, -255, -162]}, "b": {"300 K": [-581, -402, -223, -89], "600 K": [-287, -363, -315, -138], "900 K": [-219, -235, -295, -170]}, "c": {"300 K": [-516, -384, -203, -71], "600 K": [133, -21, -276, -123], "900 K": [99, 80, -106, -156]}}, "conductivity_over_relaxation_time_1e18_per_ohm_m_s": {"300 K": [0.054, 0.51, 4.9, 39], "600 K": [0.92, 0.99, 4.2, 35], "900 K": [4.1, 4.1, 5.2, 31]}, "conductivity_over_relaxation_time_by_axis_1e18_per_ohm_m_s": {"a": {"300 K": [0.065, 0.62, 5.8, 42], "600 K": [0.79, 0.96, 4.7, 38], "900 K": [3.4, 3.5, 5.3, 33]}, "b": {"300 K": [0.031, 0.3, 3.0, 29], "600 K": [0.39, 0.52, 2.8, 27], "900 K": [1.9, 2.0, 3.3, 23]}, "c": {"300 K": [0.067, 0.63, 6.0, 45], "600 K": [1.6, 1.5, 5.0, 40], "900 K": [7.0, 6.8, 7.1, 35]}}, "undoped_seebeck_coefficient_microvolt_per_K": {"300 K": 48, "600 K": 9, "900 K": -13}, "undoped_seebeck_coefficient_with_scattering_by_density_of_states_microvolt_per_K": {"300 K": 138, "600 K": 122, "900 K": 96}, "undoped_seebeck_coefficient_by_axis_microvolt_per_K": {"a": {"300 K": -128, "600 K": -139, "900 K": -138}, "b": {"300 K": -308, "600 K": -274, "900 K": -218}, "c": {"300 K": 235, "600 K": 149, "900 K": 101}}, "undoped_conductivity_over_relaxation_time_1e18_per_ohm_m_s": {"300 K": 0.018, "600 K": 0.93, "900 K": 4.1}, "undoped_conductivity_over_relaxation_time_by_axis_1e18_per_ohm_m_s": {"a": {"300 K": 0.017, "600 K": 0.78, "900 K": 3.4}, "b": {"300 K": 0.0067, "600 K": 0.38, "900 K": 1.9}, "c": {"300 K": 0.029, "600 K": 1.6, "900 K": 7.0}}, "undoped_carriers_of_each_sign_per_cm3": {"300 K": 1.5e+17, "600 K": 1e+19, "900 K": 5.6e+19}, "fermi_level_above_the_conduction_band_bottom_eV": {"300 K": [-0.1, -0.04, 0.03, 0.15], "600 K": [-0.16, -0.13, -0.04, 0.12], "900 K": [-0.17, -0.16, -0.1, 0.09]}, "conductivity_mass_in_electron_masses": {"300 K": [0.55, 0.55, 0.57, 0.73], "600 K": [0.67, 0.68, 0.69, 0.81], "900 K": [0.81, 0.82, 0.82, 0.93]}, "seebeck_mass_in_electron_masses": {"300 K": [2.0, 2.0, 2.2, 2.7], "600 K": [2.4, 2.4, 2.4, 2.5], "900 K": [2.4, 2.4, 2.4, 2.3]}, "highest_power_factor_over_relaxation_time_1e10_W_per_m_K2_s": {"300 K": 25, "600 K": 60, "900 K": 80}, "doping_at_that_power_factor_per_cm3": {"300 K": 4e+20, "600 K": 7e+20, "900 K": 1e+21}, "seebeck_coefficient_at_that_power_factor_microvolt_per_K": {"300 K": -118, "600 K": -154, "900 K": -164}, "gap_of_these_bands_eV": 0.29}, "ground_state": {"method": "r²SCAN", "program": "our DFT code", "energy_above_hull_meV_per_atom": 0, "magnetic_order_without_4f_moments": "none"}, "notes_on_the_results": {"notes": ["The undoped crystal's own electrons and holes change the coefficient by 10 μV/K or more up to 10¹⁸ per cm³ at 300 K, up to 10²⁰ at 600 K and up to 10²⁰ at 900 K, and the second set's often at heavier doping and lower temperature too. Those values hang on the gap, and on giving electrons and holes the same relaxation time. r²SCAN usually makes a gap too narrow. In our DFT code and without spin–orbit coupling, HSE06 gives these bands a gap of 0.49 eV.", "The bands have a gap of 0.29 eV, against a gap of 0.30 eV without spin–orbit coupling. The 4f electrons of Dy are held in the core. That leaves out their moments, which would scatter the carriers, and their levels, which may lie in the gap and trap them.", "Within 0.3 eV of their bottom, the conduction bands have minima at a point near k = (0.38, 0, 0.1) (4 valleys), at a point near k = (0, 0, 0.25) (2 valleys, 0.07 eV higher), at a point near k = (0.5, 0, 0.11) (2 valleys, 0.14 eV higher), at a point near k = (0.3, 0.5, 0.14) (4 valleys, 0.14 eV higher) and further off at other points. Here k is in the reciprocal axes of the conventional cell. Valleys with a barrier of under 15 meV between them count as one.", "The undoped values hang on the gap, and the coefficient above all on the assumption that electrons and holes have the same relaxation time. At 900 K the two sets disagree even in its sign, so the bands alone don't settle it."]}, "run_times": {"this_property": ["VASP, r²SCAN single point, 2 runs (24 atoms): 2.0 min (24 k-points, light settings) and 5.3 min (80 k-points) on 4 vCPUs.", "VASP, r²SCAN single point with band energies (24 atoms, 80 k-points, bands at 163 k-points): 6.5 min on 16 vCPUs (Intel Xeon).", "VASP, r²SCAN+SOC single point with band energies, 4 runs (24 atoms, 72 k-points): from 18 min (bands at 14 k-points) to 2.2 h (bands at 254 k-points) on 16 vCPUs (Intel Xeon), summing to 4.2 h.", "BoltzTraP2, band interpolation and Boltzmann transport (24 atoms, 12 bands, 444 irreducible k-points): 25 s on 4 vCPUs (AMD EPYC).", "BoltzTraP2, band interpolation and search for valleys (24 atoms, 12 bands, 444 irreducible k-points): 17 s on 4 vCPUs (AMD EPYC).", "Together these used 69 vCPU-hours."]}}